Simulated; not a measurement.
{"formula": "Cs2PdCl4", "space_group": "P4/mmm", "property": "effective masses", "method": {"name": "r²SCAN+rVV10 without spin–orbit coupling or phonons, as the bare bands' conductivity masses, averaged over each edge's carriers at 300 K", "program": "The DFT code and BoltzTraP2 26.3.1"}, "notes": ["A carrier's mass is the harmonic mean over directions.", "The distance to the next band is the least at one k-point, among the states within 0.1 eV of the edge.", "Spin–orbit coupling splits a degenerate valence top, and can make the holes' density-of-states mass lighter.", "Values are capped at 50 mₑ. A heavier mass is only rough, and the interpolation's noise can make it far too light.", "The remaining notes are on the crystal's structure and ground state.", "In our tests on compounds of Rh, Ir, Pd, Pt or Au with oxygen or a halogen, the gap in r²SCAN+rVV10 was typically 30 to 50% narrower than HSE06's, which may itself be too wide."], "caution": "Some of these results are doubtful; see the notes after them.", "structure": {"cell": {"a": 7.395, "c": 4.604}, "sites": [["Cs", "2e", 0, 0.5, 0.5], ["Pd", "1a", 0, 0, 0], ["Cl", "4j", 0.2218, 0.2218, 0]], "relaxed_in": "r²SCAN+rVV10", "starting_structure": "a measured one from the Crystallography Open Database"}, "values": {"electron_mass_mₑ": 1.6, "electron_masses_by_direction_mₑ": {"in the ab plane": 1.1, "along c": "over 50"}, "electron_density_of_states_mass_mₑ": 3.1, "effective_density_of_conduction_states_at_300_K_per_cm3": 1.4e+20, "conduction_bottom_at": "M", "distance_to_the_next_conduction_band_eV": 3.5, "hole_mass_mₑ": 16, "hole_masses_by_direction_mₑ": {"in the ab plane": 24, "along c": 9.2}, "hole_density_of_states_mass_mₑ": 15, "effective_density_of_valence_states_at_300_K_per_cm3": 1.5e+21, "valence_top_at": "M", "distance_to_the_next_valence_band_eV": 0.0}, "ground_state": {"method": "r²SCAN+rVV10", "program": "dft", "energy_above_hull_meV_per_atom": 8, "magnetic_order": "none"}, "notes_on_the_results": {"notes": ["Electrons, whose edge lies at M: 1.07 mₑ in the ab plane and 75 along c, with a harmonic mean of 1.60. Their density-of-states mass, with all bands and valleys, is 3.09 mₑ. At the edge's own wavevector, the next band lies 4.10 eV higher. Among the states within 0.1 eV of the edge, that vertical distance falls to about 3.50 eV.", "Two bands meet at the valence top, to within 5 meV.", "The remaining notes are on the crystal's structure and ground state.", "The crystal's relaxation began in space group Cmcm with 14 atoms in the primitive cell, and ended within 0.03 Å of the higher symmetry of space group P4/mmm."], "on_the_method": {"known_error": "We have no test on bands as narrow as its holes', whose masses depend strongly on the functional, and whose real carriers often hop as small polarons."}}, "run_times": {"this_property": ["r²SCAN+rVV10 single point with band energies (7 atoms, 45 k-points, bands at 33 k-points): 9 s on 4 vCPUs (AMD EPYC).", "r²SCAN+rVV10 single point with band energies, 4 runs (7 atoms, 45 k-points): from 10 s (bands at 145 k-points) to 12 s (bands at 320 k-points) on 16 vCPUs (AMD EPYC), summing to 43 s.", "BoltzTraP2, band interpolation and Boltzmann transport (7 atoms, 5 bands, 295 irreducible k-points): 4 s on 4 vCPUs (AMD EPYC).", "Together these used 12 vCPU-minutes."]}}